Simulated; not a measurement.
{"formula": "YAgSe2", "space_group": "P2_12_12_1", "property": "point defect", "of": {"defect": "Ni on Y's site"}, "method": {"name": "r²SCAN supercell at one k-point, searched from several starting structures in PBEsol, corrected for its size, and set against HSE06's band edges", "program": "VASP 6.6.1, with our DFT code for the band edges and the permittivity, and pydefect 0.10.1 for the correction", "known_error": "Twenty-nine levels of Ti to Cu, nearly all in tetrahedral semiconductors, were 0.2 eV from measured ones on average, but both in gaps of over 3.5 eV were 0.8 too high; formation energies were 0.5 eV off for Schottky and Frenkel pairs, nearly all in halides, and a like calculation of neutral oxygen vacancies was 0.8 eV off."}, "notes": ["Charges from +3 to −3 were calculated, in a supercell of 64 atoms whose images lie 10.9 Å apart. There, at one mean-value k-point, away from Γ, VASP relaxed 39 defect structures with PBEsol, and then, with r²SCAN, the best at each charge that the defect held. A relaxation stops, often at its first step in the second functional, once it is predicted to gain under 4 meV more in the first or 8 meV in the second, and that gain is counted. One that runs out of steps may have up to 50 meV left. The size correction (after Kumagai and Oba) uses a static permittivity of 14.6 to 17.3 by axis.", "Only the nearest neighbours are listed, so longer bonds may be left out.", "The remaining notes are on the crystal's structure and ground state.", "A real form can lie above another if it is made at high pressure or temperature. DFT can also misrank two forms, as r²SCAN puts rutile above anatase, and hcp Co above bcc.", "r²SCAN puts Cu's and Ag's filled d levels too high, so such a compound's gap is typically 0.6 to 1.1 eV too narrow, and can close."], "caution": "Some of these results are doubtful; see the notes after them.", "values": {"stable_charges": null, "transition_levels": null, "formation_energy_with_fermi_level_at_valence_band_top_eV": null, "formation_energy_with_fermi_level_in_mid_gap_eV": null}, "structure": {"cell": {"a": 4.243, "b": 6.821, "c": 13.787}, "sites": [["Ag", "4a", 0.005, 0.2051, 0.3743], ["Y", "4a", 0.2302, 0.7055, 0.3725], ["Se", "4a", 0.2305, 0.5905, 0.7262], ["Se", "4a", 0.2349, 0.991, 0.5258]], "relaxed_in": "r²SCAN", "starting_structure": "a calculated one from the Materials Project"}, "ground_state": {"method": "r²SCAN", "program": "our DFT code", "energy_above_hull_meV_per_atom": 10, "magnetic_order": "none"}, "notes_on_the_results": {"notes": ["The band edges are HSE06's, by our DFT code, 2.1 eV apart. Aligned by the mean electrostatic potential, HSE06's valence-band top lies 0.33 eV below r²SCAN's, and its conduction-band bottom 0.16 eV above r²SCAN's, whose gap is 1.57 eV with the supercell's settings. Unless it is said below, a deep level stays put while those edges move, so its depth changes by that edge's shift.", "The defect's levels aren't settled, since at a charge of −2 a run didn't finish or didn't settle.", "The study goes on without counting those runs of the defect, so none of the numbers below is settled. As the Fermi level rises through the gap, the defect's charge goes from 0 to −1, then −2, then −3. (0/−1) isn't settled: at a charge of 0, a further hole may well be held like the one before it, but this method can't show by how much. Whatever that state's energy, the charges +1 and −1 cross 0.00 eV above the valence-band top and 2.05 eV below the conduction-band bottom, so the acceptor level is at least that deep. (−1/−2) lies 1.53 eV above the valence-band top and 0.53 eV below the conduction-band bottom. (−2/−3) lies 1.82 eV above the valence-band top and 0.24 eV below the conduction-band bottom. It isn't known whether the defect can turn positive.", "At a charge of −1, with two unpaired electrons and 78% of the atoms' spin on one Ni, it has 6 Se at 2.61 to 2.90 Å, where Y had 6 Se at 2.86 to 2.89 Å. At a charge of −2, with one unpaired electron and 89% of the atoms' spin on one Ni, it has 3 Se at 2.32 to 2.39 Å, where Y had 6 Se at 2.86 to 2.89 Å (of which 3 Se are now 3.67 to 4.16 Å away), and lies 1.3 Å off the site. At a charge of −3, it has 3 Se at 2.28 to 2.38 Å and 1 Y at 2.73 Å, where Y had 6 Se at 2.86 to 2.89 Å (of which 3 Se are now 3.93 to 4.39 Å away), and lies 1.6 Å off the site.", "Formation energy, not settled: 0.73 eV with the Fermi level in mid-gap (1.73 eV or less at the valence-band top and −1.06 eV at the conduction-band bottom), under the conditions of growth that favour the defect most, with chemical potentials, counted from the elements at 0 K, of −0.62 eV for Ni and −5.23 eV for Y, in equilibrium with solid Ag₂Se from the Materials Project, solid Ni₃Se₄ from the Materials Project and solid NiSe₂ from the Materials Project. Where the energy is below zero, the defect would form until it had moved the Fermi level.", "At a charge of −2 the defect can capture a hole from the valence-band top, which frees 1.53 eV. Its luminescence isn't settled, since its levels aren't, so these numbers are only for information. The atoms then move, by 13.0 amu^½ Å in mass-weighted distance, and give 0.92 eV to phonons, so the emission peaks at 0.61 eV. Of that relaxation, 0.11 eV is the correction for the cell's size, mostly for the ions' polarisation beyond it. The motion and its forces are only those within the cell. By the forces that set off that motion, the phonons' mean energy is 11 meV, and so the Huang–Rhys factor is 87. That makes the band 0.23 eV wide at half its height in the cold, and 0.52 eV at 300 K. The two states' parabolas cross 0.10 eV up, which is the classical barrier to capture without light. Any error in HSE06's gap passes into these energies.", "At a charge of −2 at least one starting structure didn't settle, or rearranged the whole cell, and is left out. Where Ni has a partly filled d or f shell, its levels are less sure, since r²SCAN misplaces such a shell. That near the conduction-band bottom, and at so high a charge, (−2/−3) may not lie in the gap at all, given the error of the correction for the cell's size.", "These further numbers aren't settled. By r²SCAN's own states, at +3, +2, +1, 0, −1, −2 and −3, (0/−1) lies 0.08 eV inside the valence band. A carrier in a wide orbital is counted from its band edge there, and moves with it from r²SCAN to HSE06. The energy of so spread a hole depends on the cell. At its one k-point, the perfect crystal's highest filled level lies 0.26 eV below the valence-band top.", "The remaining notes are on the crystal's structure and ground state.", "The crystal lies 10 meV per atom above another structure of this formula, one built by analogy with a form of YAgTe₂, in space group P-42_1m."]}, "run_times": {"this_property": ["Our DFT code, r²SCAN single point (16 atoms, 24 k-points): 18 s on 4 vCPUs (AMD EPYC).", "Our DFT code, HSE06 single point with band energies (16 atoms, 24 k-points, bands at 2 k-points): 3.4 min on 16 vCPUs (AMD EPYC).", "Our DFT code, r²SCAN single point with band energies (16 atoms, 64 k-points, bands at 4 k-points): 32 s on 4 vCPUs (AMD EPYC).", "Our DFT code, r²SCAN DFPT Γ-point phonons, permittivity and Born charges with their ground state (16 atoms, 48 k-points, further k-points of its own for the field's response): 3.0 min on 16 vCPUs (AMD EPYC).", "pydefect, finite-size charge corrections, 41 runs: 2 to 4 s each on 4 vCPUs (AMD EPYC), summing to 1.7 min.", "Its runs, timed or not, include those on the perfect crystal, and any on an element, but not those behind its hull of competing phases."]}}